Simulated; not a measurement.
{"formula": "Na2Sm2Ti3O10", "space_group": "I4/mmm", "property": "infrared spectrum", "method": {"name": "r²SCAN, from the harmonic vibrations at Γ and the Born charges", "program": "our DFT code", "known_error": "In our tests of r²SCAN on 200 measured infrared and Raman lines of 41 crystals, half of the frequencies were within 1.6% and nine in ten within 7%, soft ones worst, but no intensity was compared with a measurement; none of those tests used our PAW files with 4f in the core."}, "notes": ["By symmetry, the optical modes are 6A1g + B1g + 7Eg, seen in Raman spectra alone; 7A2u + 9Eu, seen in infrared spectra alone; and 2B2u, seen in neither.", "Only a few kinds of bond are examined in naming a mode's motion, so it may also stretch others.", "The lines are at their harmonic, transverse frequencies, and a negative one is imaginary. Stability away from Γ wasn't calculated. Intensities are areas, averaged over directions and for a mole of the formula as it's written. A relative one has the largest as 100, and is null where symmetry forbids the line. Brackets give the direction of the field that is absorbed. Only the main shares of the kinetic energy are given.", "The remaining notes are on the crystal's structure and ground state.", "Sm is calculated as trivalent, with its 4f electrons held in the core, so their moment and levels are left out. Its PAW file is pslibrary's, regenerated with an added f projector that was set by agreement with VASP.", "Sm's empty 4f level may really lie below the conduction band, and narrow the gap.", "The gap in r²SCAN is usually too narrow, unless a real 4f level lies inside it."], "caution": "Some of these results are doubtful; see the notes after them.", "structure": {"cell": {"a": 3.802, "c": 28.394}, "sites": [["Na", "4e", 0, 0, 0.288], ["Sm", "4e", 0, 0, 0.4247], ["Ti", "2a", 0, 0, 0], ["Ti", "4e", 0, 0, 0.1464], ["O", "4c", 0, 0.5, 0], ["O", "4e", 0, 0, 0.0674], ["O", "4e", 0, 0, 0.2079], ["O", "8g", 0, 0.5, 0.131]], "relaxed_in": "r²SCAN", "starting_structure": "a calculated one from the Materials Project"}, "values": {"infrared_active_lines": 16, "strongest_line_cm-1": null, "as_calculated_for_the_unstable_structure": {"strongest_line_cm-1": 285, "its_intensity_km_per_mol": 3800, "total_intensity_km_per_mol": 22531, "highest_polar_longitudinal_frequency_cm-1": 910, "lines": [{"frequency_cm-1": -96, "symmetry": "Eu (⊥ c)", "relative_intensity": 96, "raman_active": false, "kinetic_energy": "O 73%, Sm 25%"}, {"frequency_cm-1": 30, "symmetry": "Eg", "relative_intensity": null, "raman_active": true, "kinetic_energy": "Sm 90%"}, {"frequency_cm-1": 56, "symmetry": "Eu (⊥ c)", "relative_intensity": 10, "raman_active": false, "kinetic_energy": "Na 89%"}, {"frequency_cm-1": 93, "symmetry": "Eg", "relative_intensity": null, "raman_active": true, "kinetic_energy": "Na 95%"}, {"frequency_cm-1": 105, "symmetry": "Eu (⊥ c)", "relative_intensity": 16, "raman_active": false, "kinetic_energy": "O 67%, Ti 19%"}, {"frequency_cm-1": 109, "symmetry": "A1g", "relative_intensity": null, "raman_active": true, "kinetic_energy": "Sm 68%, O 17%"}, {"frequency_cm-1": 128, "symmetry": "Eg", "relative_intensity": null, "raman_active": true, "kinetic_energy": "O 52%, Ti 41%"}, {"frequency_cm-1": 147, "symmetry": "A2u (∥ c)", "relative_intensity": 15, "raman_active": false, "kinetic_energy": "Na 38%, O 38%, Ti 22%"}, {"frequency_cm-1": 159, "symmetry": "B2u", "relative_intensity": null, "raman_active": false, "kinetic_energy": "O 100%"}, {"frequency_cm-1": 168, "symmetry": "Eu (⊥ c)", "relative_intensity": 10, "raman_active": false, "kinetic_energy": "Ti 68%, O 30%"}, {"frequency_cm-1": 175, "symmetry": "A2u (∥ c)", "relative_intensity": 0, "raman_active": false, "kinetic_energy": "Sm 47%, Na 23%, Ti 19%"}, {"frequency_cm-1": 200, "symmetry": "Eu (⊥ c)", "relative_intensity": 42, "raman_active": false, "kinetic_energy": "O 88%"}, {"frequency_cm-1": 208, "symmetry": "A1g", "relative_intensity": null, "raman_active": true, "kinetic_energy": "Na 45%, Ti 26%, Sm 18%"}, {"frequency_cm-1": 224, "symmetry": "Eg", "relative_intensity": null, "raman_active": true, "kinetic_energy": "O 97%"}, {"frequency_cm-1": 230, "symmetry": "Eu (⊥ c)", "relative_intensity": 38, "raman_active": false, "kinetic_energy": "O 60%, Ti 33%"}, {"frequency_cm-1": 241, "symmetry": "A2u (∥ c)", "relative_intensity": 9, "raman_active": false, "kinetic_energy": "Ti 39%, O 34%, Na 25%"}, {"frequency_cm-1": 242, "symmetry": "A1g", "relative_intensity": null, "raman_active": true, "kinetic_energy": "Na 54%, Ti 23%"}, {"frequency_cm-1": 277, "symmetry": "Eg", "relative_intensity": null, "raman_active": true, "kinetic_energy": "O 68%, Ti 29%"}, {"frequency_cm-1": 285, "symmetry": "Eu (⊥ c)", "relative_intensity": 100, "raman_active": false, "kinetic_energy": "O 60%, Ti 39%"}, {"frequency_cm-1": 290, "symmetry": "Eg", "relative_intensity": null, "raman_active": true, "kinetic_energy": "O 77%, Ti 21%"}, {"frequency_cm-1": 309, "symmetry": "B1g", "relative_intensity": null, "raman_active": true, "kinetic_energy": "O 100%"}, {"frequency_cm-1": 311, "symmetry": "B2u", "relative_intensity": null, "raman_active": false, "kinetic_energy": "O 100%"}, {"frequency_cm-1": 438, "symmetry": "A2u (∥ c)", "relative_intensity": 22, "raman_active": false, "kinetic_energy": "O 58%, Ti 38%"}, {"frequency_cm-1": 494, "symmetry": "A2u (∥ c)", "relative_intensity": 15, "raman_active": false, "kinetic_energy": "O 74%, Ti 21%"}, {"frequency_cm-1": 514, "symmetry": "A1g", "relative_intensity": null, "raman_active": true, "kinetic_energy": "O 86%"}, {"frequency_cm-1": 613, "symmetry": "Eu (⊥ c)", "relative_intensity": 49, "raman_active": false, "kinetic_energy": "O 97%", "motion": "stretches Ti–O"}, {"frequency_cm-1": 614, "symmetry": "Eg", "relative_intensity": null, "raman_active": true, "kinetic_energy": "O 97%", "motion": "stretches Ti–O"}, {"frequency_cm-1": 635, "symmetry": "A2u (∥ c)", "relative_intensity": 64, "raman_active": false, "kinetic_energy": "O 84%, Ti 16%", "motion": "stretches Ti–O"}, {"frequency_cm-1": 656, "symmetry": "Eu (⊥ c)", "relative_intensity": 87, "raman_active": false, "kinetic_energy": "O 97%", "motion": "stretches Ti–O"}, {"frequency_cm-1": 711, "symmetry": "A1g", "relative_intensity": null, "raman_active": true, "kinetic_energy": "O 99%", "motion": "stretches Ti–O"}, {"frequency_cm-1": 855, "symmetry": "A2u (∥ c)", "relative_intensity": 20, "raman_active": false, "kinetic_energy": "O 77%, Ti 22%", "motion": "stretches Ti–O"}, {"frequency_cm-1": 902, "symmetry": "A1g", "relative_intensity": null, "raman_active": true, "kinetic_energy": "O 75%, Ti 25%", "motion": "stretches Ti–O"}]}}, "ground_state": {"method": "r²SCAN", "program": "our DFT code", "energy_above_hull_meV_per_atom": 46, "magnetic_order_without_4f_moments": "none"}, "notes_on_the_results": {"notes": ["The second strongest line, at 96i cm⁻¹, is 96% as strong as the strongest, so a small error could make them change places. No line or strength counts as a value, since the structure is unstable.", "The Born charges, as means over directions and each element's atoms, are 1.26 for Na, 3.88 for Sm, 5.42 for Ti and −2.66 for O. A line's dipole needn't follow from the mean Born charges, since their principal values run from 1.08 to 1.62 for Na, from 4.55 to 6.79 for Ti and from −5.50 to −1.22 for O.", "An imaginary frequency means that in r²SCAN the crystal would distort along that vibration. Moving the atoms along the vibration at 96i cm⁻¹ would lower the space group to Imm2 or Fmm2, or further, depending on how its components are combined."]}, "run_times": {"this_property": ["Our DFT code, r²SCAN DFPT Γ-point phonons, permittivity and Born charges with their ground state (17 atoms, 81 k-points, 400-point k-mesh for the field's response in a reduced basis): 12 min on 16 vCPUs (AMD EPYC)."]}}